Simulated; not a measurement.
{"material": "amorphous SiO₂/largely crystalline HfO₂ with an oxide layer of Pa, at 3.6×10¹⁴ cations/cm²", "family": "thinner and thicker dipole layers between amorphous silica and largely crystalline hafnia", "design": {"dopant": "Pa", "codopant": null, "share": 50, "cations": 4}, "added_cations_1e14_per_cm2": {"Pa": 3.63}, "method": "Learned potentials made this structure. NEP89 quenched the two films, and PET-MAD relaxed them, and then, with every mass set to 25 u, melted the middle of the stack at 5000 K, held it at 3200 K for 4.5 ps, cooled it to 1400 K in 9 ps and then to 100 K, and relaxed it. r²SCAN at 500 eV (PAW, Γ point, dipole correction) then relaxed it for up to 12 steps, towards 0.12 eV/Å. Atoms tagged 0 stayed where the potentials put them, and those tagged 2 moved as one body. The undoped stacks' and crystalline oxides' values were calculated beforehand in the DFT code, with the same PAW files. A threshold shift is the vacuum step of a blank, which is the same stack with a layer of HfO₂, less this stack's. The blank's layer has as many cations as this one. What HSE06 adds to the blank is taken from a blank with eight. No cell was tested for whether bonds still join the silica to the hafnia.", "check_against_measurements": "At this dose the method failed its check. With La, Al and Y, mean shifts from the blank were 0.165 V off, where predicting no shift gives 0.166, though the three came out in the measured order. From the stack with no layer, which wasn't the check's zero, they were 0.05 V off. The measured values were interpolated or scaled from other doses, and the other elements and quantities are unchecked at this one. No measured shift was compared for Pa.", "limits": "There is no silicon channel, gate metal or fixed charge, and the layer was put at the interface by hand. The potentials have no explicit long-range electrostatics. PET-MAD's energies favour large dipoles more than r²SCAN's do, so it probably exaggerates differences between layers. The slab's free faces can set its gap. The melt's height is fixed by an assumed volume for each oxide, which the added thickness mostly repeats.", "note": "This is one small glass. Its step scatters from glass to glass by 0.6 to 1.2 V, depending on the layer, so only the mean of many is a prediction. A state's shares are as the DFT code divides it among the atoms, and another division would give other shares.", "zero_of_the_shifts": "The blank only adds HfO₂ to HfO₂, which should shift nothing, yet its vacuum step lies 0.21 ± 0.05 V from that of the stack with no layer, for an unknown cause. So the zero of these shifts is unsure by about that much, and those from the blank were mostly more negative than the measured ones.", "threshold_shift_of_all_cells_V": {"mean": -0.233, "standard_error": 0.067, "cells": 126, "mean_from_the_stack_with_no_layer": -0.027}, "r2SCAN": {"vacuum_step_hafnia_less_silica_eV": -2.002, "slab_gap_eV": 2.398, "highest_filled_state_shares": {"O": 0.74, "Si": 0.02, "Hf": 0.0, "Pa": 0.24}, "lowest_empty_state_shares": {"O": 0.1, "Si": 0.0, "Hf": 0.01, "Pa": 0.89}, "threshold_shift_V": 0.631, "largest_force_left_eV_per_angstrom": 0.037, "dopants": {"Pa": {"effective_coordination_number": 4.46, "oxygen_bond_angstrom": 2.116, "share_of_its_oxygens_on_Si": 0.29, "share_of_its_oxygens_on_Hf": 0.62}}, "Si_O_Si_bridges": 41, "oxygens_on_one_Si": 14, "O_O_bonds": 0}, "structure_from_the_learned_potentials": {"cell_angstrom": [10.5, 10.5, 28.0], "elements": "O O O O O O O O O Si O O Si Si O Si Si Si O O O O O O O Si O O O O O Si O O O O O O O O O O Si Si Si O Si O O O Si O O O Si Si O O Si Si Si O Si O Si Si O O Si O Si Si O Hf O O O O O O O Hf Hf O O O Hf Hf O Hf O O O Hf Hf O Hf O O O Hf O O O O O O Hf O O O O Hf O O Hf O Hf Hf O O O O Hf O Hf O O O O O Hf O Hf Hf O Hf Hf O Hf O Hf O O O O O Pa O O O O Pa O Pa O Pa O", "tags": "10010001001010111010110111011000110111100011001000000010111011111011000022212112122111212112221111111212121121222111112212211211122222122122212211111111111111", "positions_angstrom": [[1.143, 1.767, 10.363], [7.977, 2.748, 6.88], [0.426, 9.484, 7.462], [2.894, 9.589, 12.546], [2.584, 2.646, 5.752], [4.185, 0.449, 6.213], [9.515, 9.741, 5.275], [0.856, 4.339, 17.044], [2.039, 4.202, 7.779], [7.746, 1.691, 8.075], [0.679, 0.362, 13.112], [6.371, 1.012, 7.618], [2.265, 0.991, 9.513], [0.568, 9.525, 5.836], [1.757, 3.339, 14.066], [5.308, 5.01, 9.758], [1.593, 6.474, 11.192], [9.56, 9.828, 8.25], [6.972, 10.333, 10.006], [1.297, 8.131, 5.338], [8.816, 6.296, 9.907], [3.781, 1.441, 9.907], [8.597, 4.931, 5.638], [8.288, 4.615, 16.41], [7.604, 2.265, 9.58], [4.502, 2.255, 11.086], [0.085, 3.268, 6.25], [4.608, 9.499, 10.724], [5.935, 5.794, 11.08], [8.351, 9.051, 7.494], [9.152, 0.88, 8.08], [5.559, 10.349, 6.871], [1.878, 5.451, 12.398], [10.162, 4.925, 14.661], [2.138, 6.81, 7.514], [2.822, 7.522, 10.989], [9.575, 9.005, 9.699], [5.951, 1.636, 11.531], [1.541, 5.611, 9.843], [9.245, 4.48, 8.222], [2.243, 1.184, 7.905], [7.773, 6.522, 7.589], [8.6, 5.212, 14.922], [1.757, 9.822, 13.713], [9.147, 3.828, 6.714], [1.614, 5.299, 5.456], [2.503, 4.786, 13.741], [8.038, 7.598, 5.253], [1.598, 0.23, 5.503], [6.657, 4.666, 8.849], [1.607, 3.85, 6.26], [4.051, 5.562, 8.772], [10.165, 6.702, 6.618], [6.602, 9.758, 5.732], [7.348, 1.216, 10.798], [1.216, 6.734, 6.179], [2.154, 9.9, 9.938], [5.969, 7.719, 12.879], [5.776, 9.315, 9.619], [2.69, 1.112, 6.335], [6.592, 7.249, 11.457], [9.843, 3.796, 11.697], [9.332, 7.658, 10.618], [6.347, 7.864, 9.959], [3.072, 9.112, 11.001], [8.066, 5.465, 8.77], [4.663, 3.735, 10.507], [8.604, 1.122, 11.769], [8.619, 6.443, 6.217], [5.19, 9.317, 8.103], [2.451, 5.576, 8.527], [8.099, 9.102, 5.883], [5.263, 4.346, 20.93], [3.794, 7.847, 22.317], [2.498, 2.6, 22.692], [4.101, 4.593, 13.615], [4.94, 9.596, 22.743], [0.858, 7.611, 17.01], [1.258, 6.136, 19.2], [7.793, 4.348, 20.74], [2.213, 5.852, 14.935], [6.38, 6.096, 21.221], [1.129, 2.599, 21.217], [3.505, 2.876, 18.391], [1.162, 2.587, 19.191], [1.065, 8.456, 14.208], [1.13, 9.598, 21.215], [0.562, 6.853, 15.233], [10.191, 2.596, 22.744], [0.577, 2.958, 15.67], [6.834, 7.926, 16.997], [2.499, 9.601, 22.69], [2.497, 6.102, 22.691], [3.793, 0.846, 22.32], [2.277, 7.708, 18.459], [4.644, 2.56, 15.485], [2.087, 4.362, 18.573], [0.229, 7.324, 11.383], [9.329, 9.777, 19.338], [5.568, 6.33, 15.418], [6.862, 7.998, 14.641], [2.544, 7.848, 20.733], [4.139, 0.526, 17.699], [4.938, 6.096, 22.743], [5.75, 4.316, 16.996], [7.748, 6.099, 22.696], [5.516, 9.522, 15.261], [5.589, 4.4, 14.841], [0.013, 4.349, 20.931], [6.679, 1.02, 16.926], [0.014, 7.849, 20.93], [10.192, 9.598, 22.743], [9.044, 7.848, 22.323], [6.584, 2.542, 19.039], [8.106, 9.472, 14.323], [5.302, 6.359, 17.446], [8.686, 10.126, 16.999], [2.236, 1.039, 18.426], [3.792, 4.346, 22.321], [7.794, 0.848, 20.738], [1.669, 9.603, 18.948], [7.75, 2.6, 22.698], [7.795, 7.847, 20.738], [8.102, 0.642, 15.265], [6.52, 5.975, 19.011], [6.381, 2.598, 21.223], [1.38, 1.503, 16.721], [3.459, 5.809, 17.98], [9.175, 6.218, 18.555], [2.543, 0.848, 20.734], [5.265, 0.848, 20.931], [9.046, 0.846, 22.321], [0.015, 0.848, 20.927], [1.129, 6.1, 21.217], [5.163, 2.403, 17.48], [4.94, 2.597, 22.747], [6.381, 9.598, 21.22], [8.086, 0.85, 18.609], [5.267, 7.847, 20.929], [9.043, 4.347, 22.324], [7.749, 9.6, 22.695], [5.532, 9.624, 17.315], [2.541, 4.348, 20.736], [10.191, 6.098, 22.745], [9.507, 2.002, 14.824], [9.073, 2.524, 18.145], [6.552, 1.396, 14.167], [0.002, 2.173, 12.222], [8.157, 7.719, 11.755], [3.701, 2.02, 12.484], [4.206, 8.18, 17.77], [2.764, 0.075, 14.771], [8.089, 4.357, 18.455], [7.389, 4.64, 14.016], [8.672, 8.192, 18.4], [8.662, 6.863, 15.006], [4.609, 0.822, 14.042], [6.667, 9.706, 19.012]]}, "structure_after_r2SCAN": {"cell_angstrom": [10.5, 10.5, 28.0], "elements": "O O O O O O O O O Si O O Si Si O Si Si Si O O O O O O O Si O O O O O Si O O O O O O O O O O Si Si Si O Si O O O Si O O O Si Si O O Si Si Si O Si O Si Si O O Si O Si Si O Hf O O O O O O O Hf Hf O O O Hf Hf O Hf O O O Hf Hf O Hf O O O Hf O O O O O O Hf O O O O Hf O O Hf O Hf Hf O O O O Hf O Hf O O O O O Hf O Hf Hf O Hf Hf O Hf O Hf O O O O O Pa O O O O Pa O Pa O Pa O", "tags": "10010001001010111010110111011000110111100011001000000010111011111011000022212112122111212112221111111212121121222111112212211211122222122122212211111111111111", "positions_angstrom": [[0.984, 1.885, 10.25], [7.977, 2.748, 6.88], [0.426, 9.484, 7.462], [2.772, 9.803, 12.577], [2.584, 2.646, 5.752], [4.185, 0.449, 6.213], [9.515, 9.741, 5.275], [0.456, 4.798, 17.0], [2.039, 4.202, 7.779], [7.746, 1.691, 8.075], [0.532, 0.636, 13.021], [6.371, 1.012, 7.618], [2.14, 1.059, 9.505], [0.568, 9.525, 5.836], [1.461, 3.621, 14.138], [5.316, 5.054, 9.747], [1.49, 6.576, 11.169], [9.56, 9.828, 8.25], [6.871, 10.352, 10.058], [1.297, 8.131, 5.338], [8.772, 6.338, 9.902], [3.631, 1.512, 9.96], [8.597, 4.931, 5.638], [7.902, 4.823, 16.346], [7.534, 2.262, 9.575], [4.387, 2.356, 11.075], [0.085, 3.268, 6.25], [4.479, 9.561, 10.701], [5.906, 5.822, 11.099], [8.351, 9.051, 7.494], [9.152, 0.88, 8.08], [5.559, 10.349, 6.871], [1.644, 5.511, 12.353], [9.803, 5.266, 14.607], [2.138, 6.81, 7.514], [2.716, 7.637, 11.104], [9.507, 9.064, 9.715], [5.786, 1.659, 11.535], [1.533, 5.703, 9.828], [9.245, 4.48, 8.222], [2.243, 1.184, 7.905], [7.773, 6.522, 7.589], [8.256, 5.554, 14.925], [1.562, 10.088, 13.669], [9.147, 3.828, 6.714], [1.614, 5.299, 5.456], [2.206, 5.053, 13.784], [8.038, 7.598, 5.253], [1.598, 0.23, 5.503], [6.657, 4.666, 8.849], [1.607, 3.85, 6.26], [4.051, 5.562, 8.772], [10.165, 6.702, 6.618], [6.602, 9.758, 5.732], [7.198, 1.257, 10.811], [1.216, 6.734, 6.179], [2.002, 9.987, 9.992], [5.865, 7.841, 12.877], [5.68, 9.342, 9.645], [2.69, 1.112, 6.335], [6.515, 7.294, 11.486], [9.536, 3.954, 11.63], [9.237, 7.713, 10.612], [6.238, 7.894, 9.993], [2.952, 9.229, 11.051], [8.066, 5.465, 8.77], [4.649, 3.79, 10.474], [8.424, 1.231, 11.823], [8.619, 6.443, 6.217], [5.19, 9.317, 8.103], [2.451, 5.576, 8.527], [8.099, 9.102, 5.883], [4.755, 4.855, 20.937], [3.285, 8.355, 22.324], [1.989, 3.108, 22.699], [3.813, 4.934, 13.693], [4.432, 10.105, 22.75], [0.545, 8.046, 16.944], [0.771, 6.64, 19.201], [7.284, 4.856, 20.747], [1.848, 6.183, 14.893], [5.871, 6.605, 21.228], [0.621, 3.108, 21.224], [3.042, 3.375, 18.358], [0.708, 3.079, 19.195], [0.808, 8.759, 14.167], [0.622, 10.107, 21.222], [0.216, 7.208, 15.22], [9.683, 3.105, 22.751], [0.18, 3.368, 15.66], [6.4, 8.379, 17.041], [1.99, 10.11, 22.697], [1.988, 6.611, 22.698], [3.285, 1.355, 22.327], [1.826, 8.2, 18.461], [4.346, 2.983, 15.508], [1.608, 4.857, 18.574], [0.137, 7.419, 11.368], [8.811, 10.23, 19.423], [5.172, 6.757, 15.467], [6.543, 8.321, 14.677], [2.035, 8.357, 20.74], [3.71, 0.992, 17.705], [4.43, 6.604, 22.749], [5.377, 4.789, 17.09], [7.239, 6.608, 22.703], [5.192, 9.902, 15.246], [5.29, 4.82, 14.91], [-0.495, 4.858, 20.938], [6.263, 1.454, 16.958], [-0.494, 8.357, 20.936], [9.683, 10.107, 22.75], [8.536, 8.356, 22.33], [6.11, 3.021, 19.054], [7.786, 9.796, 14.371], [4.821, 6.841, 17.472], [8.25, 10.535, 17.082], [1.795, 1.525, 18.444], [3.284, 4.854, 22.328], [7.285, 1.357, 20.745], [1.203, 10.095, 18.955], [7.241, 3.108, 22.704], [7.286, 8.356, 20.745], [7.762, 0.982, 15.292], [6.057, 6.514, 19.036], [5.872, 3.107, 21.229], [0.964, 1.92, 16.736], [2.996, 6.294, 18.011], [8.645, 6.641, 18.41], [2.035, 1.357, 20.741], [4.757, 1.357, 20.937], [8.538, 1.355, 22.328], [-0.494, 1.357, 20.933], [0.62, 6.608, 21.224], [4.708, 2.849, 17.498], [4.432, 3.106, 22.754], [5.873, 10.106, 21.227], [7.629, 1.317, 18.649], [4.759, 8.356, 20.936], [8.535, 4.856, 22.331], [7.24, 10.109, 22.702], [5.096, 10.086, 17.304], [2.032, 4.857, 20.743], [9.682, 6.607, 22.752], [9.18, 2.288, 14.864], [8.599, 3.02, 18.31], [6.241, 1.792, 14.214], [-0.199, 2.364, 12.063], [8.075, 7.767, 11.759], [3.543, 2.305, 12.469], [3.761, 8.662, 17.773], [2.505, 0.376, 14.769], [7.547, 4.81, 18.438], [7.022, 5.115, 13.977], [8.115, 8.638, 18.517], [8.322, 7.2, 15.122], [4.324, 1.194, 14.098], [6.183, 10.167, 19.033]]}, "run_times": ["melt and quench of 2 cells with the learned potential PET-MAD, 64 runs (158 atoms): 2,570 to 5,644 s each on 4 vCPUs (AMD EPYC, Intel Xeon).", "r²SCAN relaxation, 128 runs (158 atoms): 248 to 4,506 s each on 16 vCPUs (AMD EPYC, Intel Xeon).", "HSE06 single point, 4 runs (158 atoms): 393 to 903 s each on 16 vCPUs (AMD EPYC, Intel Xeon)."]}